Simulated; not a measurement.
{"formula": "Cu2ZnSnS4", "space_group": "I-4", "property": "point defect", "of": {"defect": "F on S's site"}, "method": {"name": "r²SCAN supercell at one k-point, searched from several starting structures in PBEsol, corrected for its size, and set against HSE06's band edges", "program": "VASP 6.6.1, with our DFT code for the band edges and the permittivity, and pydefect 0.10.1 for the correction", "known_error": "Twenty donors' levels were 0.15 eV from measured ones on average, but the seven deeper than 0.1 eV were 0.4 off and the worst 1.4; formation energies were 0.5 eV off for Schottky and Frenkel pairs, nearly all in halides, and a like calculation of neutral oxygen vacancies was 0.8 eV off."}, "notes": ["Charges from +1 to −1 were calculated, in a supercell of 48 atoms whose images lie 10.1 Å apart. There, at one mean-value k-point, away from Γ, VASP relaxed nine defect structures with PBEsol, and then, with r²SCAN, the best at each charge that the defect held. A relaxation stops, often at its first step in the second functional, once it is predicted to gain under 4 meV more in the first or 8 meV in the second, and that gain is counted. One that runs out of steps may have up to 50 meV left. The size correction (after Kumagai and Oba) uses a static permittivity of 10.8 to 11.3 by axis, from our DFT code's perturbation theory with r²SCAN. That functional gives this crystal a direct gap of only 0.48 eV, so the permittivity is a rough one, from a coarse k-mesh that avoids the points of high symmetry.", "F₂ is taken as no richer than at 1000 K and 1 bar, and all else is at 0 K.", "Only the nearest neighbours are listed, so longer bonds may be left out.", "The remaining notes are on the crystal's structure and ground state.", "r²SCAN puts Cu's and Ag's filled d levels too high, so such a compound's gap is typically 0.6 to 1.1 eV too narrow, and can close."], "caution": "Some of these results are doubtful; see the notes after them.", "values": {"host_band_gap_eV": 1.31, "stable_charges": [1, -1], "further_charges_may_be_stable": true, "transition_levels": [{"charges": "+1/-1", "above_valence_band_eV": 0.82, "below_conduction_band_eV": 0.48}], "formation_energy_with_fermi_level_at_valence_band_top_eV": {"+1": 0.59, "-1": 2.24}, "formation_energy_with_fermi_level_in_mid_gap_eV": 1.25, "growth_for_these_energies": {"favours_the_defect": "most", "chemical_potentials_from_elements_at_0_K_eV": {"F": -3.53, "S": -0.84}, "in_equilibrium_with": ["elemental Cu", "solid ZnS from the Materials Project", "solid Cu₃SnS₄ from Alexandria", "solid SnF₂ from the Materials Project"]}}, "structure": {"cell": {"a": 5.414, "c": 10.823}, "sites": [["Cu", "2a", 0, 0, 0], ["Cu", "2c", 0, 0.5, 0.25], ["Zn", "2b", 0, 0, 0.5], ["Sn", "2d", 0, 0.5, 0.75], ["S", "8g", 0.2422, 0.2642, 0.3791]], "relaxed_in": "r²SCAN", "starting_structure": "a measured one from the Crystallography Open Database"}, "ground_state": {"method": "r²SCAN", "program": "our DFT code", "energy_above_hull_meV_per_atom": 2, "magnetic_order": "none"}, "notes_on_the_results": {"notes": ["Aligned by the mean electrostatic potential, HSE06's valence-band top lies 0.68 eV below r²SCAN's, and its conduction-band bottom 0.13 eV above r²SCAN's, whose gap is 0.50 eV with the supercell's settings. These values leave out spin–orbit coupling, which hardly changes the ground state's gap. Unless it is said below, a deep level stays put while those edges move, so its depth changes by that edge's shift.", "The level (+1/−1) is where those two charges cross, but the charge 0 may be stable between them, since not every starting structure settled in the search for a distortion that traps its electron. The charge of −1 may not be stable at all, since the state at a charge of 0 may lie lower.", "At a charge of +1, it has 1 Sn at 2.07 Å and 1 Zn at 2.11 Å, where S had 2 Cu at 2.30 Å, 1 Zn at 2.34 Å and 1 Sn at 2.44 Å, and lies 0.7 Å off the site. At a charge of −1, it has 1 Zn at 1.93 Å and 1 Cu at 2.28 Å, where S had 2 Cu at 2.30 Å, 1 Zn at 2.34 Å and 1 Sn at 2.44 Å, and lies 0.9 Å off the site.", "These energies put the crystal 2 meV per atom above its competing phases of other formulas, which is within the functional's error, so it is taken as level with them, which narrows the chemical potentials' range or fixes them.", "Not every starting structure settled in the search for a distortion that traps an electron at a charge of +1, so a lower state at a charge of 0 may have been missed.", "These further numbers aren't settled. By r²SCAN's own states, at +1, 0 and −1, (+1/0) lies 0.22 eV inside the conduction band. A carrier in a wide orbital is counted from its band edge there, and moves with it from r²SCAN to HSE06. The energy of so spread a hole depends on the cell. At its one k-point, the perfect crystal's highest filled level lies 0.16 eV below the valence-band top."]}, "run_times": {"this_property": ["Our DFT code, HSE06 single point with band energies (8 atoms, 5×5×5 k-mesh, bands at 1 k-point): 61 s on 16 vCPUs (AMD EPYC).", "Our DFT code, r²SCAN single point with band energies (8 atoms, 128 k-points, bands at 4 k-points): 10 s on 4 vCPUs (AMD EPYC).", "Our DFT code, r²SCAN DFPT permittivity and Born charges with their ground state (8 atoms, 4×4×4 k-mesh): 4.4 min on 4 vCPUs (AMD EPYC).", "Our DFT code, r²SCAN DFPT Γ-point phonons with their ground state (8 atoms, 4×4×4 k-mesh): 4.3 min on 16 vCPUs (AMD EPYC).", "pydefect, finite-size charge corrections, 8 runs: 3 s each on 4 vCPUs (Intel Xeon), summing to 24 s.", "Its runs, timed or not, include those on the perfect crystal, and any on an element, but not those behind its hull of competing phases."]}}